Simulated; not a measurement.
{"formula": "La3CuAg2", "space_group": "Cmmm", "property": "Bader charges", "method": {"name": "r²SCAN, with Bader's analysis of the density", "program": "our DFT code", "known_error": "In our tests on over 100 crystals, our DFT code's and VASP's mean charges of an element differed by 0.01 e in the median, and by about 0.3 e at most, in perchlorates, where our DFT code's match a calculation with all the electrons."}, "notes": ["Sites are numbered by element in the order of the structure's list, and are given only where an element's atoms differ by 0.05 e or more.", "A Bader charge is not an oxidation state: in a salt it's usually smaller, and in an alloy it also counts how the atoms share the space.", "Our own script averages the atoms' charges, and gives any maximum of the density on a bond between two like atoms of a non-metal or metalloid to those atoms.", "Electrons between the atoms, as in an electride, count as an atom's unless the density has a maximum there."], "structure": {"cell": {"a": 5.313, "b": 15.939, "c": 3.754}, "sites": [["La", "2a", 0, 0, 0], ["La", "4i", 0, 0.344, 0], ["Cu", "2c", 0.5, 0, 0.5], ["Ag", "4j", 0, 0.1762, 0.5]], "relaxed_in": "r²SCAN", "starting_structure": "a calculated one from the Alexandria database"}, "values": {"mean_charges_e": {"La": 1.27, "Cu": -1.32, "Ag": -1.24}, "charges_of_unlike_sites_e": {"La1": 1.23, "La2": 1.29}, "mean_basin_volumes_Å3": {"La": 24.7, "Cu": 26.0, "Ag": 29.5}}, "ground_state": {"method": "r²SCAN", "program": "our DFT code", "energy_above_hull_meV_per_atom": 26, "magnetic_order": "none"}, "run_times": {"this_property": ["Our DFT code, r²SCAN single point with Bader charges (6 atoms, 560 k-points): 68 s on 4 vCPUs (Intel Xeon)."]}}